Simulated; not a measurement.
{"formula": "K2ZnSi4O10", "space_group": "P2_12_12_1", "property": "spin–orbit splittings at the band edges", "method": {"name": "r²SCAN with spin–orbit coupling", "program": "dft", "known_error": "In our tests on 11 semiconductors with no atom heavier than tellurium, r²SCAN's split-off energies were typically 5% under the measured ones (in Carrier and Wei, arXiv:cond-mat/0403409), while its gaps are usually too narrow, and its spin splittings have had only one test against measurement (Sakano et al., arXiv:1205.3005)."}, "notes": ["The bands, and so the gap, were made self-consistent with spin–orbit coupling, with no atom moved.", "Coordinates of k are in the reciprocal axes of the conventional cell.", "The remaining notes are on the crystal's structure and ground state.", "The gap in r²SCAN is typically 20 to 30% too narrow, by our tests."], "structure": {"cell": {"a": 7.066, "b": 10.053, "c": 14.055}, "sites": [["K", "4a", 0.0142, 0.1742, 0.1], ["K", "4a", 0.233, 0.4032, 0.62], ["Zn", "4a", 0.0174, 0.1951, 0.8557], ["Si", "4a", 0.0319, 0.9833, 0.5796], ["Si", "4a", 0.1738, 0.9005, 0.2285], ["Si", "4a", 0.2348, 0.0598, 0.402], ["Si", "4a", 0.2369, 0.3437, 0.3196], ["O", "4a", 0.0086, 0.3605, 0.3363], ["O", "4a", 0.0256, 0.831, 0.5501], ["O", "4a", 0.0821, 0.0792, 0.4886], ["O", "4a", 0.0911, 0.0338, 0.9273], ["O", "4a", 0.1051, 0.0021, 0.3133], ["O", "4a", 0.1729, 0.5331, 0.8808], ["O", "4a", 0.1918, 0.0082, 0.6609], ["O", "4a", 0.1923, 0.7919, 0.8729], ["O", "4a", 0.2161, 0.6525, 0.7092], ["O", "4a", 0.2272, 0.2299, 0.7688]], "relaxed_in": "r²SCAN", "starting_structure": "a measured one from the Crystallography Open Database"}, "values": {"r²SCAN_gap_without_the_coupling_eV": 4.97, "r²SCAN_gap_with_the_coupling_eV": 4.97, "valence_top_at": "near k = (0.46, 0, 0.17)", "conduction_bottom_at": "Γ", "valence_spin_splitting_meV": 1, "conduction_spin_splitting_meV": 0, "conduction_spin_splitting_coefficient_α_eV_Å": "under 0.05"}, "ground_state": {"method": "r²SCAN", "program": "dft", "energy_above_hull_meV_per_atom": 0, "magnetic_order": "none"}, "notes_on_the_results": {"notes": ["Without the coupling, neither edge is a threefold level that lies clear of the other bands, so no split-off energy is given.", "Spins at the valence edge: the band's two branches lie within 1 meV of each other. The edge lies 0.083 Å⁻¹ from the zone-boundary point k = (0.5, 0, 0), where time reversal makes them meet, and 1.7 meV higher than the band there. That is more than the splitting, so the edge has been moved by something else, and no linear coefficient describes it.", "Spins at the conduction edge: the band's two branches lie within 1 meV of each other. Near Γ they have no splitting that is linear in k, or one with a coefficient under 0.05 eV Å."]}, "run_times": {"this_property": ["r²SCAN+SOC single point with band energies (68 atoms, 12 k-points, with a search for the band edges over many further k-points): 11 min on 16 vCPUs (AMD EPYC)."]}}